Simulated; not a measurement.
{"series": "Core levels after a step on hydroxylated monoclinic HfO₂(-111), with 2.3 terminal OH and 2.3 bridging OH per nm²: H₂O replaces one NMe₂ of grafted Hf(NMe₂)₄", "what_changes": "the number of ligands lost to the surface before", "about": "These values are gathered from the members' own records, and the series may have further members that aren't given here. A pair of members is compared in the methods that have both. The methods disagree on it if two put it in opposite orders, each by more than any stated margin, and it's otherwise too close to tell if one is within that margin. Signs are counted likewise. A percentage is null where the mean size is within the margin. Agreement between methods doesn't show that they're right.", "quantities": [{"quantity": "Hf 4f7/2 binding energy from the clean face's vacuum level, in eV", "methods_and_checks": ["Plane-wave PAW DFT in VASP 6.6.1, as the difference of total energies with and without a core hole, corrected on a surface for the hole's periodic images. Each functional takes the same structure, which r²SCAN+rVV10 in our DFT code relaxed, mostly from a learned potential's proposal. Each element's binding energies are tied to one measured line, so the functionals' agreement on their size shows little, and it's their changes between members that test them. The runs have a frozen core, and on our test molecules r²SCAN's 2p shifts of Al, Si, P and S were on average 6 to 7% larger than all-electron PySCF's, by up to 0.6 eV, and some metals' were off by as large a share or more. A small shift whose initial- and final-state parts nearly cancel can be off by a larger one. A member with unlike atoms of an element gives the sort that its note names. Unless the quantity names an element, that atom can be of another element from one member to the next, as the one that binds comes first. Outside metals each face has its own zero, its vacuum level, so a change of binding energy between faces includes that of their potentials, and spectra wouldn't show it as it stands. Members can differ in their site and coverage, and their own records have the known errors."], "members": [{"member": "1", "note": "4f7/2 of Hf in C4H13HfN2O, bonded to O and 2 N, and to 2 O of the surface; its sort is unchecked against measurements", "r²SCAN": 20.94, "HSE06": 20.92, "PBEsol": 20.62}, {"member": "2", "note": "4f7/2 of Hf in C2H7HfNO, bonded to O and N, and to 3 O of the surface; its sort is unchecked against measurements", "r²SCAN": 20.95, "HSE06": 20.94, "PBEsol": 20.63}], "agreement": {"margin": 0.1, "all methods": {"on_each_member's_sign": {"agree": 2, "disagree": 0}, "on_each_pair's_order": {"agree": 0, "disagree": 0, "too_close_to_tell": 1}}, "HSE06 against r²SCAN": {"on_each_member's_sign": {"agree": 2, "disagree": 0}, "on_each_pair's_order": {"agree": 0, "disagree": 0, "too_close_to_tell": 1}, "mean_difference": -0.015, "mean_absolute_difference_as_percent_of_the_mean_size": 0.1, "mean_absolute_difference_in_changes_between_members_as_percent_of_their_mean_size": null}, "PBEsol against r²SCAN": {"on_each_member's_sign": {"agree": 2, "disagree": 0}, "on_each_pair's_order": {"agree": 0, "disagree": 0, "too_close_to_tell": 1}, "mean_difference": -0.32, "mean_absolute_difference_as_percent_of_the_mean_size": 1.5, "mean_absolute_difference_in_changes_between_members_as_percent_of_their_mean_size": null}}}, {"quantity": "N 1s binding energy from the clean face's vacuum level, in eV", "methods_and_checks": ["Plane-wave PAW DFT in VASP 6.6.1, as the difference of total energies with and without a core hole, corrected on a surface for the hole's periodic images. Each functional takes the same structure, which r²SCAN+rVV10 in our DFT code relaxed, mostly from a learned potential's proposal. Each element's binding energies are tied to one measured line, so the functionals' agreement on their size shows little, and it's their changes between members that test them. The runs have a frozen core, and on our test molecules r²SCAN's 2p shifts of Al, Si, P and S were on average 6 to 7% larger than all-electron PySCF's, by up to 0.6 eV, and some metals' were off by as large a share or more. A small shift whose initial- and final-state parts nearly cancel can be off by a larger one. A member with unlike atoms of an element gives the sort that its note names. Unless the quantity names an element, that atom can be of another element from one member to the next, as the one that binds comes first. Outside metals each face has its own zero, its vacuum level, so a change of binding energy between faces includes that of their potentials, and spectra wouldn't show it as it stands. Members can differ in their site and coverage, and their own records have the known errors."], "members": [{"member": "1", "note": "1s of N in C4H13HfN2O, bonded to 2 C and Hf, and to Hf of the surface; its sort is unchecked against measurements", "r²SCAN": 403.16, "HSE06": 403.25, "PBEsol": 403.31}, {"member": "2", "note": "1s of N in C2H7HfNO, bonded to 2 C and Hf, and to Hf of the surface; its sort is unchecked against measurements", "r²SCAN": 403.23, "HSE06": 403.31, "PBEsol": 403.4}], "agreement": {"margin": 0.1, "all methods": {"on_each_member's_sign": {"agree": 2, "disagree": 0}, "on_each_pair's_order": {"agree": 0, "disagree": 0, "too_close_to_tell": 1}}, "HSE06 against r²SCAN": {"on_each_member's_sign": {"agree": 2, "disagree": 0}, "on_each_pair's_order": {"agree": 0, "disagree": 0, "too_close_to_tell": 1}, "mean_difference": 0.085, "mean_absolute_difference_as_percent_of_the_mean_size": 0.0, "mean_absolute_difference_in_changes_between_members_as_percent_of_their_mean_size": null}, "PBEsol against r²SCAN": {"on_each_member's_sign": {"agree": 2, "disagree": 0}, "on_each_pair's_order": {"agree": 0, "disagree": 0, "too_close_to_tell": 1}, "mean_difference": 0.16, "mean_absolute_difference_as_percent_of_the_mean_size": 0.0, "mean_absolute_difference_in_changes_between_members_as_percent_of_their_mean_size": null}}}, {"quantity": "O 1s binding energy from the clean face's vacuum level, in eV", "methods_and_checks": ["Plane-wave PAW DFT in VASP 6.6.1, as the difference of total energies with and without a core hole, corrected on a surface for the hole's periodic images. Each functional takes the same structure, which r²SCAN+rVV10 in our DFT code relaxed, mostly from a learned potential's proposal. Each element's binding energies are tied to one measured line, so the functionals' agreement on their size shows little, and it's their changes between members that test them. The runs have a frozen core, and on our test molecules r²SCAN's 2p shifts of Al, Si, P and S were on average 6 to 7% larger than all-electron PySCF's, by up to 0.6 eV, and some metals' were off by as large a share or more. A small shift whose initial- and final-state parts nearly cancel can be off by a larger one. A member with unlike atoms of an element gives the sort that its note names. Unless the quantity names an element, that atom can be of another element from one member to the next, as the one that binds comes first. Outside metals each face has its own zero, its vacuum level, so a change of binding energy between faces includes that of their potentials, and spectra wouldn't show it as it stands. Members can differ in their site and coverage, and their own records have the known errors."], "members": [{"member": "1", "note": "1s of O in C4H13HfN2O, bonded to H and Hf; its sort is unchecked against measurements", "r²SCAN": 536.71, "HSE06": 536.66, "PBEsol": 536.73}, {"member": "2", "note": "1s of O in C2H7HfNO, bonded to H and Hf; its sort is unchecked against measurements", "r²SCAN": 536.63, "HSE06": 536.61, "PBEsol": 536.65}], "agreement": {"margin": 0.1, "all methods": {"on_each_member's_sign": {"agree": 2, "disagree": 0}, "on_each_pair's_order": {"agree": 0, "disagree": 0, "too_close_to_tell": 1}}, "HSE06 against r²SCAN": {"on_each_member's_sign": {"agree": 2, "disagree": 0}, "on_each_pair's_order": {"agree": 0, "disagree": 0, "too_close_to_tell": 1}, "mean_difference": -0.035, "mean_absolute_difference_as_percent_of_the_mean_size": 0.0, "mean_absolute_difference_in_changes_between_members_as_percent_of_their_mean_size": null}, "PBEsol against r²SCAN": {"on_each_member's_sign": {"agree": 2, "disagree": 0}, "on_each_pair's_order": {"agree": 0, "disagree": 0, "too_close_to_tell": 1}, "mean_difference": 0.02, "mean_absolute_difference_as_percent_of_the_mean_size": 0.0, "mean_absolute_difference_in_changes_between_members_as_percent_of_their_mean_size": null}}}, {"quantity": "C 1s binding energy from the clean face's vacuum level, in eV", "methods_and_checks": ["Plane-wave PAW DFT in VASP 6.6.1, as the difference of total energies with and without a core hole, corrected on a surface for the hole's periodic images. Each functional takes the same structure, which r²SCAN+rVV10 in our DFT code relaxed, mostly from a learned potential's proposal. Each element's binding energies are tied to one measured line, so the functionals' agreement on their size shows little, and it's their changes between members that test them. The runs have a frozen core, and on our test molecules r²SCAN's 2p shifts of Al, Si, P and S were on average 6 to 7% larger than all-electron PySCF's, by up to 0.6 eV, and some metals' were off by as large a share or more. A small shift whose initial- and final-state parts nearly cancel can be off by a larger one. A member with unlike atoms of an element gives the sort that its note names. Unless the quantity names an element, that atom can be of another element from one member to the next, as the one that binds comes first. Outside metals each face has its own zero, its vacuum level, so a change of binding energy between faces includes that of their potentials, and spectra wouldn't show it as it stands. Members can differ in their site and coverage, and their own records have the known errors."], "members": [{"member": "1", "note": "1s of C in C4H13HfN2O, bonded to 3 H and N; its sort is unchecked against measurements", "r²SCAN": 290.28, "HSE06": 290.33, "PBEsol": 290.22}, {"member": "2", "note": "1s of C in C2H7HfNO, bonded to 3 H and N; its sort is unchecked against measurements", "r²SCAN": 290.52, "HSE06": 290.55, "PBEsol": 290.46}], "agreement": {"margin": 0.1, "all methods": {"on_each_member's_sign": {"agree": 2, "disagree": 0}, "on_each_pair's_order": {"agree": 1, "disagree": 0}}, "HSE06 against r²SCAN": {"on_each_member's_sign": {"agree": 2, "disagree": 0}, "on_each_pair's_order": {"agree": 1, "disagree": 0}, "mean_difference": 0.04, "mean_absolute_difference_as_percent_of_the_mean_size": 0.0, "mean_absolute_difference_in_changes_between_members_as_percent_of_their_mean_size": 8.3}, "PBEsol against r²SCAN": {"on_each_member's_sign": {"agree": 2, "disagree": 0}, "on_each_pair's_order": {"agree": 1, "disagree": 0}, "mean_difference": -0.06, "mean_absolute_difference_as_percent_of_the_mean_size": 0.0, "mean_absolute_difference_in_changes_between_members_as_percent_of_their_mean_size": 0.0}}}, {"quantity": "shift from the substrate's own line, of a surface atom that the species has changed, in eV", "methods_and_checks": ["Plane-wave PAW DFT in VASP 6.6.1, as the difference of total energies with and without a core hole, corrected on a surface for the hole's periodic images. Each functional takes the same structure, which r²SCAN+rVV10 in our DFT code relaxed, mostly from a learned potential's proposal. Each element's binding energies are tied to one measured line, so the functionals' agreement on their size shows little, and it's their changes between members that test them. The runs have a frozen core, and on our test molecules r²SCAN's 2p shifts of Al, Si, P and S were on average 6 to 7% larger than all-electron PySCF's, by up to 0.6 eV, and some metals' were off by as large a share or more. A small shift whose initial- and final-state parts nearly cancel can be off by a larger one. A member with unlike atoms of an element gives the sort that its note names. Unless the quantity names an element, that atom can be of another element from one member to the next, as the one that binds comes first. Outside metals each face has its own zero, its vacuum level, so a change of binding energy between faces includes that of their potentials, and spectra wouldn't show it as it stands. Members can differ in their site and coverage, and their own records have the known errors."], "members": [{"member": "1", "note": "4f7/2 of surface Hf bonded to 6 O, and to N of the species; its sort is unchecked against measurements", "r²SCAN": 0.01, "HSE06": 0.03, "PBEsol": 0.0}, {"member": "2", "note": "4f7/2 of surface Hf bonded to 6 O, and to N of the species; its sort is unchecked against measurements", "r²SCAN": 0.08, "HSE06": 0.09, "PBEsol": 0.08}], "agreement": {"margin": 0.1, "all methods": {"on_each_member's_sign": {"agree": 0, "disagree": 0, "too_close_to_tell": 2}, "on_each_pair's_order": {"agree": 0, "disagree": 0, "too_close_to_tell": 1}}, "HSE06 against r²SCAN": {"on_each_member's_sign": {"agree": 0, "disagree": 0, "too_close_to_tell": 2}, "on_each_pair's_order": {"agree": 0, "disagree": 0, "too_close_to_tell": 1}, "mean_difference": 0.015, "mean_absolute_difference_as_percent_of_the_mean_size": null, "mean_absolute_difference_in_changes_between_members_as_percent_of_their_mean_size": null}, "PBEsol against r²SCAN": {"on_each_member's_sign": {"agree": 0, "disagree": 0, "too_close_to_tell": 2}, "on_each_pair's_order": {"agree": 0, "disagree": 0, "too_close_to_tell": 1}, "mean_difference": -0.005, "mean_absolute_difference_as_percent_of_the_mean_size": null, "mean_absolute_difference_in_changes_between_members_as_percent_of_their_mean_size": null}}}]}